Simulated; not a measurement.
{"film": "amorphous SiO₂", "gas": "CO₂", "method": "Plane-wave PAW DFT in VASP 6.6.1, at Γ, in fixed periodic cells with one neutral molecule or atom of the gas. The learned potential PET-MAD-S 1.6, with D3, proposed the sites and paths, and chose the optimiser's steps. Any structure here was then relaxed on r²SCAN+rVV10's own forces, with a cutoff of 400 eV and VASP's standard PAW datasets for most non-metals. Those settings also gave the vibrations, and leave multiple bonds such as N₂'s about 1% too long. Energies are single points at those structures, with more accurate datasets and a cutoff of 600 eV, in r²SCAN+rVV10, rev-vdW-DF2, PBE0-D3(BJ) and r²SCAN. The last lacks long-range dispersion, and any of them may prefer another site or path than the first's. Spin is assumed to be absent. Energies have no zero-point or thermal term, unless they say so.", "cells": "The film is modelled by 6 periodic cells, with no surface, which were chosen from 12 for a low energy, a wide gap and few dangling bonds. First the learned potential PET-MAD-S 1.6 quenched them from the melt at a median of about 80 K/ps, with springs to keep hot anions from pairing. r²SCAN, in an earlier build of our DFT code, then aged each by keeping whichever of over 100 local disturbances lowered it, and r²SCAN+rVV10 relaxed it to zero stress. This case tried 5 of them, with their atoms relaxed again in VASP.", "check_against_measurements": "This case has no verdict of its own. r²SCAN+rVV10's medians, with zero-point energy, were compared with measurements by marks that were set beforehand. Plain, melt-quenched amorphous SiO₂ passes, against silica glass. For He, Ne, H₂, O₂, Ar and N₂ the barriers to diffusion are off by 0.11 eV (14%) on average, and the permeabilities, at 200 to 1,000 °C, by a factor of 5. With Kr too, the permeabilities' activation energies are off by 0.16 eV (19%). Ar's barriers are too high, and O₂'s and N₂'s too low. SiO₂ of ordinary density that was built by bond switching is too open: its permeabilities are about 30 times too high, and their activation energies just miss their mark of 25%. A looser set of four barriers to diffusion, whose real films may differ from these cells, is off by 44%, and misses its mark of 35%. He's in amorphous ZrSiO₄ is within 1%, and water's is too low by under 10% in SiO₂ and by about a quarter in porous SiCOH, but H₂'s in hydrogenated carbon is six times too high. Against membranes that probably have pores or defects, with no mark, the activation energies of He and H₂ in SiC:H are six to eight times too high, and in the most methylated SiCOH, He's is about 20% too high and CO₂'s a third of the measured one. So a deposited film may pass a gas far more easily than these cells do.", "known_errors": "These are of the barrier to permeation in r²SCAN+rVV10, with percentages of the values' mean size. A case's cells scatter by 0.42 eV (37%) on average, as a standard deviation, so a median of five is itself rough. In cells of 22 films, nearly all of light elements, eight k-points or single points in a second code (our DFT code) each moved it by under 0.01 eV (under 1%) on average. Relaxing at the final settings moved it by 0.02 eV (1%), mostly through one cell that fell by a fifth. In the learned potential, eight copies of the cell with one molecule lowered it by 0.04 eV (3%) on average, and by up to 0.12 eV, in the 20 that converged. A harder search from another seed gave the same value, to 0.03 eV, in 24 of 28 cells, a lower one in two, a higher one in one, and no path in one. ", "film_alone": {"atoms_in_a_cell": {"O": 72, "Si": 36}, "density_g_per_cm3": 2.27, "median_gap_at_Γ_eV": {"r²SCAN+rVV10": 6.23, "rev-vdW-DF2": 5.43, "PBE0-D3(BJ)": 8.24, "r²SCAN": 6.36}}, "definitions": "A cell's path is the lowest that was found on which the gas can go on without end, in any one direction, through the periodic film. A window is a narrow place between two voids, and a top is a maximum of the energy along a path. The barrier to permeation is the highest top's energy minus the free gas's, and is negative where the whole path lies below that. The barrier to diffusion is that top's energy minus the cell's lowest site's, for a gas that has come to equilibrium among the sites. The gas has to stay whole, with no new covalent bond, though it may bind to a metal's ion, and H₂O, NH₃, HF and H₂ to any cation. Nothing here includes pinholes, cracks, grain boundaries, pores wider than a cell or transport after a reaction, any of which can carry far more in a real film. The potential searched the windows, dropping any hop in which the gas reacts, and it alone shows that a path joins up. DFT converged those of its tops that could be the highest, and their rivals, and then relaxed to both sides of the highest. A ring is a loop of the film's bonds at that top. The gas is followed in straight lines from the top to the minima on both sides, and may cross the smallest ring well before or after the top, which counts only if that ring is still whole. A larger ring is also named if one was found around the gas at the top. A top's lowest vibration is taken for the one along the path, and is left out. The gas's vibrations are harmonic, with the film held. One whose force constant is negative or under 0.05 eV/Å² is listed as soft, and is raised to that wherever it's used. The film's strain energy is that of its atoms as they stand, with the gas taken away, minus the relaxed film's. Two of the film's atoms count as bonded up to 0.33 Å beyond their covalent radii's sum, but not a metal to a metal, Si or Ge, nor two cations that only share an edge. A bond is listed as broken or made only if their distance also changes by more than 0.5 Å.", "cells_with_a_value": 5, "median_barrier_to_permeation_eV": {"r²SCAN+rVV10": 0.56, "rev-vdW-DF2": 0.77, "PBE0-D3(BJ)": 0.74, "r²SCAN": 0.93}, "methods_with_dispersion_agree_on_that": {"on_the_sign": true, "spread_eV": 0.21, "as_a_percent_of_r²SCAN+rVV10's": 37}, "median_barrier_to_diffusion_eV": {"r²SCAN+rVV10": 1.02, "rev-vdW-DF2": 1.14, "PBE0-D3(BJ)": 1.13, "r²SCAN": 1.1}, "r²SCAN+rVV10's_medians_with_the_gas's_zero-point_energy_eV": {"permeation": 0.6, "diffusion": 1.05}, "rough_permeability": {"about": "By transition-state theory at each cell's highest top alone: (kT/h) × (q_top/q_gas) × exp(−E/kT) × L²/(3V) ÷ RT. E is the barrier to permeation with no zero-point energy, L the path's repeat and V the cell's volume. q_top is the partition function of the gas's vibrations there, less the lowest, and q_gas the free ideal gas's in a unit volume, both from the bottoms of their wells. Every method takes r²SCAN+rVV10's vibrations. For a dilute gas, the flux through a film is this times the difference in pressure, divided by the thickness. It leaves out other paths and tops, tunnelling, the film's own motion and any change in the film on heating. It's therefore uncertain by a power of ten at best, and by many where the barrier is high, the film is cold or the cells differ. At 25 °C the median cell's lowest site would be half full at about 1e4 Pa, above which the gas isn't dilute and this may not hold.", "median_log10_of_mol_per_m_s_Pa": {"25 °C": {"r²SCAN+rVV10": -26.2, "rev-vdW-DF2": -29.9, "PBE0-D3(BJ)": -29.4, "r²SCAN": -32.6}, "200 °C": {"r²SCAN+rVV10": -22.4, "rev-vdW-DF2": -24.7, "PBE0-D3(BJ)": -24.4, "r²SCAN": -26.5}, "400 °C": {"r²SCAN+rVV10": -20.5, "rev-vdW-DF2": -22.1, "PBE0-D3(BJ)": -21.8, "r²SCAN": -23.3}, "900 °C": {"r²SCAN+rVV10": -18.3, "rev-vdW-DF2": -19.2, "PBE0-D3(BJ)": -19.1, "r²SCAN": -19.9}}, "r²SCAN+rVV10's_in_each_cell": {"25 °C": [-26.2, -24.6, -27.8, -14.0, -28.3], "200 °C": [-22.4, -21.4, -23.4, -14.4, -23.8], "400 °C": [-20.5, -19.7, -21.1, -14.5, -21.4], "900 °C": [-18.3, -17.8, -18.6, -14.5, -18.9]}}, "by_cell": {"cell 1": {"search": "The potential tried 73 windows and relaxed 32 hops among 26 sites, in 27,009 force calls. The path repeats after 11.4 Å. DFT was run at 1 of its 8 tops, and at 4 of rival paths.", "highest_top": {"energy_above_the_free_gas_eV": {"r²SCAN+rVV10": 0.56, "rev-vdW-DF2": 0.77, "PBE0-D3(BJ)": 0.74, "r²SCAN": 0.93}, "r²SCAN+rVV10": {"it_is": "a converged saddle", "zero-point_energy_above_the_free_gas's_eV": 0.04, "gas's_wavenumbers_per_cm": [150, 160, 180, 260, 630, 630, 1350, 2400], "gas's_bonds_Å": [1.168, 1.169], "nearest_contacts_Å": "C···O 2.55, C···O 2.55, O···O 2.67, O···O 2.79, O···O 2.86, O···O 2.86", "gas's_Bader_charge": -0.03, "from_its_centre_to_the_untouched_film's_nearest_atom_Å": 2.06, "film's_largest_move_Å": "O 0.52", "film's_strain_energy_eV": 0.38, "film's_bonds_changed": "none", "gas's_atoms_from_its_centre_Å": "C 0.00 -0.01 0.00; O 1.12 -0.32 -0.11; O -1.12 0.33 0.12", "film's_atoms_within_4_Å_of_that_centre": "O 0.68 1.92 -1.54; O -0.35 -0.40 -2.50; O 0.57 -1.80 2.04; Si -0.18 1.20 -2.69; O 1.14 2.63 0.96; O -1.71 -2.34 0.97; Si -0.19 -2.89 1.15; O -0.76 1.57 2.59; O 0.48 -3.10 -0.30; O 1.65 0.66 2.62; Si 0.82 2.02 2.40; Si 0.64 3.15 -0.49; Si 1.81 -0.94 2.63; O -1.63 1.84 -2.63; O 3.11 -1.24 1.73; O -0.88 3.69 -0.36; Si -0.39 -1.66 -3.51; Si 1.38 -3.33 -1.60"}}, "barrier_to_diffusion_eV": {"r²SCAN+rVV10": 1.02, "rev-vdW-DF2": 1.14, "PBE0-D3(BJ)": 1.13, "r²SCAN": 1.1}, "the_step_across_that_top_in_r²SCAN+rVV10": {"gas's_move_Å": 4.7, "film's_largest_move_Å": 0.6, "smallest_ring_found_that_the_gas_passes_through": "Si₇O₇", "top_above_the_minima_on_its_two_sides,_at_the_relaxations'_settings_eV": [0.37, 0.85]}}, "cell 2": {"search": "The potential tried 71 windows and relaxed 10 hops among 23 sites, in 13,666 force calls. The path repeats after 11.6 Å. DFT was run at 1 of its 3 tops, and at 0 of rival paths.", "highest_top": {"energy_above_the_free_gas_eV": {"r²SCAN+rVV10": 0.47, "rev-vdW-DF2": 0.71, "PBE0-D3(BJ)": 0.61, "r²SCAN": 0.83}, "r²SCAN+rVV10": {"it_is": "a converged saddle", "zero-point_energy_above_the_free_gas's_eV": 0.04, "gas's_wavenumbers_per_cm": [110, 140, 210, 290, 620, 630, 1350, 2410], "gas's_bonds_Å": [1.168, 1.169], "nearest_contacts_Å": "C···O 2.49, C···O 2.52, O···O 2.59, O···O 2.68, O···O 2.83, O···Si 2.88", "gas's_Bader_charge": -0.03, "from_its_centre_to_the_untouched_film's_nearest_atom_Å": 2.2, "film's_largest_move_Å": "O 0.36", "film's_strain_energy_eV": 0.36, "film's_bonds_changed": "none", "gas's_atoms_from_its_centre_Å": "C 0.00 -0.01 0.00; O -0.05 0.28 1.13; O 0.05 -0.28 -1.13", "film's_atoms_within_4_Å_of_that_centre": "O 2.39 -0.42 0.54; O 0.64 -2.35 0.66; O -2.45 0.83 0.34; O -0.99 2.46 -1.15; Si -1.86 2.33 0.22; Si 2.21 -2.03 0.39; O 2.36 2.17 -0.31; O -0.90 2.81 1.42; Si 3.14 1.00 0.53; O -1.81 -2.84 -0.41; Si -0.51 -3.45 0.34; O -1.75 0.83 -3.02; Si -1.10 2.28 -2.76; Si -3.76 0.01 -0.14; O 2.76 -2.43 -1.08; O -3.48 -1.07 -1.32; O 3.27 -0.17 -2.28"}}, "barrier_to_diffusion_eV": {"r²SCAN+rVV10": 0.94, "rev-vdW-DF2": 1.14, "PBE0-D3(BJ)": 1.03, "r²SCAN": 1.01}, "the_step_across_that_top_in_r²SCAN+rVV10": {"gas's_move_Å": 3.3, "film's_largest_move_Å": 0.3, "smallest_ring_found_that_the_gas_passes_through": "Si₉O₉", "top_above_the_minima_on_its_two_sides,_at_the_relaxations'_settings_eV": [0.09, 0.63]}}, "cell 3": {"search": "The potential tried 72 windows and relaxed 31 hops among 24 sites, in 26,444 force calls. The path repeats after 12.0 Å. DFT was run at 2 of its 10 tops, and at 1 of rival paths.", "highest_top": {"energy_above_the_free_gas_eV": {"r²SCAN+rVV10": 0.65, "rev-vdW-DF2": 0.91, "PBE0-D3(BJ)": 0.79, "r²SCAN": 1.0}, "r²SCAN+rVV10": {"it_is": "a converged saddle", "zero-point_energy_above_the_free_gas's_eV": 0.04, "gas's_wavenumbers_per_cm": [100, 190, 210, 260, 620, 630, 1360, 2420], "gas's_bonds_Å": [1.164, 1.17], "nearest_contacts_Å": "C···O 2.53, O···O 2.55, C···O 2.60, O···O 2.73, O···O 2.78, O···O 2.86", "gas's_Bader_charge": -0.04, "from_its_centre_to_the_untouched_film's_nearest_atom_Å": 2.19, "film's_largest_move_Å": "O 0.59", "film's_strain_energy_eV": 0.55, "film's_bonds_changed": "none", "gas's_atoms_from_its_centre_Å": "C 0.01 0.01 0.00; O 1.06 -0.48 -0.03; O -1.07 0.47 0.03", "film's_atoms_within_4_Å_of_that_centre": "O -0.68 -2.39 0.42; O 0.50 0.14 -2.55; O 0.34 2.74 -0.74; O 2.32 1.68 0.52; O -0.94 -1.92 -2.18; Si -0.93 -2.14 2.01; O 0.24 -1.37 2.85; Si -1.58 -2.62 -0.91; O -2.23 -1.21 2.03; Si 1.94 2.55 -0.76; Si -0.69 -0.73 -3.21; Si 2.02 0.51 -2.96; O 3.26 -0.60 1.59; O 2.47 1.78 -2.09; O -3.06 -1.99 -0.72; O -1.97 2.49 -2.17; Si 3.50 0.96 1.32; Si -0.62 3.35 -1.88; O -2.46 1.36 2.76; Si -3.23 0.01 2.29"}}, "barrier_to_diffusion_eV": {"r²SCAN+rVV10": 1.23, "rev-vdW-DF2": 1.39, "PBE0-D3(BJ)": 1.31, "r²SCAN": 1.27}, "the_step_across_that_top_in_r²SCAN+rVV10": {"gas's_move_Å": 2.9, "film's_largest_move_Å": 0.4, "smallest_ring_found_that_the_gas_passes_through": "Si₉O₉", "top_above_the_minima_on_its_two_sides,_at_the_relaxations'_settings_eV": [0.83, 0.18]}}, "cell 4": {"search": "The potential tried 70 windows and relaxed 27 hops among 28 sites, in 16,988 force calls. The path repeats after 12.0 Å. DFT was run at 2 of its 11 tops, and at 0 of rival paths.", "highest_top": {"energy_above_the_free_gas_eV": {"r²SCAN+rVV10": -0.11, "rev-vdW-DF2": 0.05, "PBE0-D3(BJ)": -0.03, "r²SCAN": 0.19}, "r²SCAN+rVV10": {"it_is": "a converged saddle", "zero-point_energy_above_the_free_gas's_eV": 0.03, "gas's_wavenumbers_per_cm": [60, 80, 160, 200, 630, 640, 1350, 2410], "gas's_bonds_Å": [1.168, 1.169], "nearest_contacts_Å": "C···O 2.53, O···O 2.77, C···O 2.87, O···O 2.99, O···O 3.00, O···O 3.10", "gas's_Bader_charge": -0.02, "from_its_centre_to_the_untouched_film's_nearest_atom_Å": 2.4, "film's_largest_move_Å": "O 0.22", "film's_strain_energy_eV": 0.08, "film's_bonds_changed": "none", "gas's_atoms_from_its_centre_Å": "C 0.00 0.00 0.00; O -0.39 1.03 -0.39; O 0.39 -1.03 0.40", "film's_atoms_within_4_Å_of_that_centre": "O 1.81 0.11 -1.77; O -2.55 -1.20 0.53; O -2.49 1.20 1.40; Si -2.69 -0.33 1.87; O -1.51 -0.80 2.84; O -2.47 -0.68 -2.11; Si 3.05 0.88 -1.06; O 2.74 1.92 0.16; O -0.17 -0.65 -3.36; Si 1.42 -0.51 -3.24; Si -3.08 -1.59 -0.92; O 2.11 -1.31 2.83; O -1.50 3.55 0.77"}}, "barrier_to_diffusion_eV": {"r²SCAN+rVV10": 0.35, "rev-vdW-DF2": 0.46, "PBE0-D3(BJ)": 0.4, "r²SCAN": 0.4}, "the_step_across_that_top_in_r²SCAN+rVV10": {"gas's_move_Å": 3.3, "film's_largest_move_Å": 0.3, "smallest_ring_found_that_the_gas_passes_through": "Si₉O₉", "top_above_the_minima_on_its_two_sides,_at_the_relaxations'_settings_eV": [0.17, 0.3]}}, "cell 5": {"search": "The potential tried 71 windows and relaxed 19 hops among 23 sites, in 15,434 force calls. The path repeats after 11.9 Å. DFT was run at 4 of its 7 tops, and at 0 of rival paths.", "highest_top": {"energy_above_the_free_gas_eV": {"r²SCAN+rVV10": 0.67, "rev-vdW-DF2": 0.93, "PBE0-D3(BJ)": 0.88, "r²SCAN": 1.06}, "r²SCAN+rVV10": {"it_is": "a converged saddle", "zero-point_energy_above_the_free_gas's_eV": 0.05, "gas's_wavenumbers_per_cm": [140, 170, 230, 260, 620, 640, 1360, 2420], "gas's_bonds_Å": [1.166, 1.168], "nearest_contacts_Å": "C···O 2.62, O···O 2.65, O···O 2.67, O···O 2.69, O···O 2.71, C···O 2.77", "gas's_Bader_charge": -0.03, "from_its_centre_to_the_untouched_film's_nearest_atom_Å": 2.31, "film's_largest_move_Å": "O 0.54", "film's_strain_energy_eV": 0.4, "film's_bonds_changed": "none", "gas's_atoms_from_its_centre_Å": "C 0.00 -0.01 0.00; O -1.05 -0.10 -0.50; O 1.05 0.11 0.50", "film's_atoms_within_4_Å_of_that_centre": "O -1.39 1.48 1.66; O 0.88 -2.64 -0.04; O 0.03 2.79 -0.10; O 0.25 -0.22 -2.86; O -1.80 -1.05 2.06; Si -1.19 0.28 2.71; O 1.71 1.63 -1.87; O 2.44 -0.97 -1.57; O 0.37 0.06 3.07; Si 1.80 0.17 -2.56; Si -1.37 2.77 0.71; Si 0.54 2.73 -1.64; Si 1.89 -2.50 -1.34; O -1.65 -2.04 -2.21; Si -0.33 -1.70 -3.07; O -1.84 -3.03 0.26; O -0.72 2.44 -2.62; Si -2.71 -2.15 1.32; O -2.55 2.79 -0.36; O 1.47 2.44 2.54; Si 1.64 1.00 3.30; O 0.86 -2.72 -2.60; Si 1.01 -3.61 1.27"}}, "barrier_to_diffusion_eV": {"r²SCAN+rVV10": 1.13, "rev-vdW-DF2": 1.23, "PBE0-D3(BJ)": 1.23, "r²SCAN": 1.18}, "the_step_across_that_top_in_r²SCAN+rVV10": {"gas's_move_Å": 3.1, "film's_largest_move_Å": 0.4, "smallest_ring_found_that_the_gas_passes_through": "Si₇O₇", "larger_ring_found_around_the_gas_at_the_top": "Si₈O₈", "top_above_the_minima_on_its_two_sides,_at_the_relaxations'_settings_eV": [0.16, 0.47]}}}, "run_times": ["r²SCAN+rVV10 relaxation and vibrations of the free gas, in VASP (3 atoms): 608 s on 16 vCPUs (Intel Xeon).", "single points in r²SCAN+rVV10, then rev-vdW-DF2, then r²SCAN, then PBE0-D3(BJ), in VASP, 16 runs (3 to 111 atoms): 222 to 1,812 s each on 16 vCPUs (AMD EPYC, Intel Xeon).", "r²SCAN+rVV10 relaxation of the film alone, in VASP, 9 runs (108 atoms): 171 to 708 s each on 16 vCPUs (AMD EPYC, Intel Xeon).", "the search for sites and paths with the learned potential PET-MAD-S 1.6, 5 runs (111 atoms): 2,415 to 6,213 s each on 16 vCPUs (AMD EPYC, Intel Xeon).", "r²SCAN+rVV10 relaxation of the gas at a site, in VASP, 19 runs (111 atoms): 215 to 788 s each on 16 vCPUs (AMD EPYC, Intel Xeon).", "r²SCAN+rVV10 search for the saddle at a top, in VASP, 15 runs (111 atoms): 336 to 1,902 s each on 16 vCPUs (AMD EPYC, Intel Xeon).", "r²SCAN+rVV10 relaxations from both sides of the highest top, in VASP, 5 runs (111 atoms): 816 to 2,410 s each on 16 vCPUs (AMD EPYC).", "single points in r²SCAN+rVV10, in VASP, 10 runs (108 atoms): 211 to 399 s each on 16 vCPUs (AMD EPYC, Intel Xeon).", "r²SCAN+rVV10 vibrations of the gas in the held film, in VASP, 10 runs (111 atoms): 1,023 to 1,919 s each on 16 vCPUs (AMD EPYC, Intel Xeon)."]}